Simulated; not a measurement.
{"formula": "Sr2HoPaBi4", "space_group": "P2/m", "property": "band gap", "method": {"name": "HSE06, without phonons or spin–orbit coupling", "program": "our DFT code", "known_error": "We have no test on a narrow gap among heavy atoms with 4f electrons in the core, and in our tests on 56 compounds of Tl, Pb or Bi, HSE06 without spin–orbit coupling missed the measured gap by 0.5 eV on average, and was usually too wide."}, "notes": ["Spin–orbit coupling, which is left out, may narrow or close this gap.", "In our tests on 266 insulators with bismuth, it took 0.45 eV off the gap in the median, and up to 1.7.", "Real 4f levels can lie within the gap, and absorb light below it.", "The gap with spin–orbit coupling isn't calculated, since our PAW files with 4f electrons in the core are only scalar-relativistic.", "The remaining notes are on the crystal's structure and ground state.", "Few compounds of Pa have been made, so a missing competing phase is likelier than usual.", "Ho is calculated as trivalent, with its 4f electrons held in the core, so their moment and levels are left out. Its PAW file is pslibrary's, regenerated with an added f projector that was set by agreement with VASP."], "caution": "The crystal's structure or ground state is in some doubt; see the notes after the results.", "values": {"band_gap_eV": 0.42, "gap_type": "direct", "valence_top_at": "Γ", "conduction_bottom_at": "Γ", "least_direct_gap_eV": 0.42, "band_gap_with_spin_orbit_eV": null}, "structure": {"cell": {"a": 7.857, "b": 4.594, "c": 8.101, "beta": 109.01}, "sites": [["Sr", "1a", 0, 0, 0], ["Sr", "1e", 0.5, 0.5, 0], ["Ho", "1f", 0, 0.5, 0.5], ["Pa", "1g", 0.5, 0, 0.5], ["Bi", "2m", 0.2461, 0, 0.7237], ["Bi", "2n", 0.2621, 0.5, 0.2769]], "relaxed_in": "r²SCAN+rVV10", "starting_structure": "a calculated one from the Alexandria database"}, "ground_state": {"method": "r²SCAN+rVV10", "program": "our DFT code", "energy_above_hull_meV_per_atom": 6, "band_gap_eV": 0.45, "magnetic_order_without_4f_moments": "none"}, "notes_on_the_results": {"notes": ["The remaining notes are on the crystal's structure and ground state.", "A further run in VASP shows that spin–orbit coupling may open, close or invert a gap in the ground state."]}, "run_times": {"this_property": ["Our DFT code, HSE06 single point with band energies (8 atoms, 54 k-points, bands at 7 k-points): 2.5 min on 16 vCPUs (AMD EPYC)."]}}